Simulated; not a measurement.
{"material": "amorphous SiO₂/largely crystalline HfO₂ with an oxide layer of 50% Bi and 50% Ge", "family": "dipole layers between amorphous silica and largely crystalline hafnia", "design": {"dopant": "Ge", "codopant": "Bi", "share": 50}, "added_cations_1e14_per_cm2": {"Bi": 3.63, "Ge": 3.63}, "method": "Learned potentials made this structure. NEP89 quenched the two films, and PET-MAD relaxed them, and then, with every mass set to 25 u, melted the middle of the stack at 5000 K, held it at 3200 K for 4.5 ps, cooled it to 1400 K in 9 ps and then to 100 K, and relaxed it. r²SCAN in our DFT code at 500 eV (PAW, Γ point, dipole correction) then relaxed it for up to 12 steps, towards 0.12 eV/Å. Atoms tagged 0 stayed where the potentials put them, and those tagged 2 moved as one body. The undoped stacks' and crystalline oxides' values were calculated beforehand in our DFT code, with the same PAW files. A threshold shift is the vacuum step of a blank, which is the same stack with a layer of HfO₂, less this stack's.", "check_against_measurements": {"summary": "This method missed its check against measured shifts twice. At first, against the stack with no layer, only three of La, Al, Y, Mg and Sc had the right sign, where four were asked. The blank was brought in after that, and Ti, Ta, Sr and three lanthanides were tried, the last with Y standing in for them in the melt. Differences between layers were then 0.32 V off (root mean square), where 0.25 was allowed and predicting no change gives 0.44. Against the blank, ten of the 11 shifts were too negative, and two of the three measured as positive weren't reproduced. The most negative shift was about twice the largest reported for it, and for the four new elements with negative measured shifts, differences were no better than predicting none. So the check supports a large change's direction, and not its size. Most measured doses are unknown, and two values are inferred from abstracts. The other elements, and the gap, thickness and energy, are unchecked.", "properties": {"threshold shift": {"bar": "missed, with differences between layers 0.32 V off, where 0.25 was allowed and predicting no change gives 0.44, and two of three measured positive shifts not reproduced", "least_change_taken_as_resolved": "0.75 V"}}}, "limits": "There is no silicon channel, gate metal or fixed charge, and the layer was put at the interface by hand. The potentials have no explicit long-range electrostatics. PET-MAD's energies favour large dipoles more than r²SCAN's do, so it probably exaggerates differences between layers. The slab's free faces can set its gap. The melt's height is fixed by an assumed volume for each oxide, which the added thickness mostly repeats.", "zero_of_the_shifts": "The blank only adds HfO₂ to HfO₂, which should shift nothing, yet its vacuum step lies 0.26 ± 0.05 V from that of the stack with no layer, for an unknown cause. So the zero of these shifts is unsure by about that much, and those from the blank were mostly more negative than the measured ones.", "cells": 128, "threshold_shift_V": {"mean": -0.493, "standard_error": 0.067}, "added_thickness_angstrom": {"mean": 2.933, "standard_error": 0.025}, "slab_gap_r2SCAN_plus_HSE06_opening_eV": {"mean": 4.42, "standard_error": 0.05}, "energy_per_cation_from_crystalline_oxide_eV": {"mean": -0.119, "standard_error": 0.029}, "single_cells_shifts_V": [-0.73, -0.74, 0.04, -1.63, -1.2, 0.47, -0.69, -1.58, -0.59, -0.8, -0.26, 0.44, -0.9, -0.48, -0.29, 1.39, -1.32, -0.4, 1.1, 0.98, -1.71, -0.15, -0.68, -0.63, 0.09, -0.06, -0.55, -0.49, 0.67, -1.18, -0.55, -0.88, 0.99, 0.24, -0.51, -0.2, -0.06, -0.82, 1.12, -1.38, -0.53, 0.79, -0.95, -0.58, -0.6, 0.29, 0.91, -0.95, 0.47, -0.58, -0.13, -0.51, -0.2, -0.33, 0.86, -0.54, 0.19, -1.17, -0.07, -1.47, -0.65, 0.35, 0.03, -1.38, -0.39, -2.16, 0.7, -1.1, -1.41, 0.33, 0.67, -0.96, 0.6, -0.85, 0.1, -1.49, -0.13, -1.41, -1.71, -0.19, -0.59, 0.41, -0.52, -0.99, -0.81, 0.05, -0.51, -0.17, -0.62, -1.7, -0.67, -0.13, -0.34, -0.2, -0.39, -2.92, -0.55, -0.37, -1.29, -1.06, -0.31, -1.7, 0.24, -0.88, -0.0, -0.07, -1.61, 0.32, -0.23, -0.77, -1.66, -1.15, -0.27, -1.75, -0.3, -1.04, -0.51, -0.62, -1.09, -0.27, -1.12, 0.16, -0.68, -1.12, -1.96, 0.23, -0.2, -1.32], "report": "Means over 128 cells, each ± its standard error. Learned potentials melted, quenched and relaxed them, and r²SCAN relaxed their middles further.\nThreshold shift from the blank: −0.49 ± 0.07 V. Single cells scatter by 0.76 V, with quartiles of −0.96, −0.52 and −0.06 V.\nThat is a dipole of −0.18 ± 0.02 D for each added cation, counted positive where the hafnia's side is positive.\nFrom the stack with no layer, the shift would be −0.23 ± 0.08 V. The check against measurements didn't settle which zero is better.\nFormal ionic charges on the same atoms, with no electronic screening, would give −3.79 ± 0.39 V from the blank.\nIn 4 of the cells, HSE06 at fixed atoms moves the shift by −0.06 ± 0.03 V. That isn't included.\nNo measured shift was compared for Bi.\nNo measured shift was compared for Ge.\nBi: effective coordination number 3.6, with Bi–O bonds of 2.18 Å. Of its oxygens, 32% also bind Si and 54% Hf. Its depths have a standard deviation of 2.1 Å.\nGe: effective coordination number 4.1, with Ge–O bonds of 1.77 Å. Of its oxygens, 25% also bind Si and 55% Hf. Its depths have a standard deviation of 1.9 Å.\nAgainst the stack with no layer, Si–O–Si bridges change by −0.9 ± 0.2 a cell, and oxygens on just one Si by +1.9 ± 0.4. Against the blank, whose HfO₂ itself opens about two bridges, they change by +1.1 ± 0.2 and −2.2 ± 0.4.\nThickness added to the stack with no layer: +2.93 ± 0.02 Å. The melt was held 2.82 Å taller, by an assumed 38.9 Å³ for each added cation with its oxygen, so this thickness mostly repeats an input.\nGap of the whole slab: 4.42 ± 0.05 eV, against 5.09 in the blank. It is r²SCAN's mean of 3.44 eV, plus the 0.98 eV that HSE06 adds in 4 of the cells.\nIn r²SCAN the highest filled state lies 91% on O, with 35% in the two unmelted outer layers. In r²SCAN the lowest empty state lies 45% on O, 40% on Bi, 9% on Hf, with 7% in the two unmelted outer layers. A state's shares are as our DFT code divides it among the atoms, and another division would give other shares.\nEnergy to take in a cation from Bi₂O₃ (space group 14, relaxed in r²SCAN in VASP) and GeO₂ (space group 136, relaxed in r²SCAN in VASP): −0.12 ± 0.03 eV. It includes what the fast quench leaves in the glass.\nr²SCAN's root mean square force on the melted atoms was 0.18 eV/Å before it relaxed them. The largest force left in a cell has a median of 0.10 eV/Å, and is at most 1.31.", "run_times": ["melt and quench of 2 cells with the learned potential PET-MAD, 64 runs (166 atoms): 2,166 to 7,622 s each on 4 vCPUs (AMD EPYC, Intel Xeon).", "r²SCAN relaxation in our DFT code, 128 runs (166 atoms): 136 to 1,329 s each on 16 vCPUs (AMD EPYC, Intel Xeon).", "HSE06 single point in our DFT code, 4 runs (166 atoms): 404 to 640 s each on 16 vCPUs (AMD EPYC, Intel Xeon)."]}